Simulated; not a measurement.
{"formula": "Ta2MnCoIr2Zn2", "space_group": "P-4m2", "property": "orbital make-up of the electronic states", "method": {"name": "r²SCAN, with Löwdin's projections of the states", "program": "our DFT code", "known_error": "In our tests on 61 crystals, our DFT code and VASP agreed within 0.05 eV on a centre and 1 point on a share nine times in ten, but another choice of orbitals often changes a share by 10 to 60% of itself, and typically moves a centre by 0.1 eV, or by 0.3 for an early metal's d and 0.7 for a metal's p."}, "notes": ["Our DFT code projects the states on free atoms' orbitals, made orthogonal by Löwdin's method, and our own script averages over energy, so counts and shares are approximate.", "A shell's centre is the mean energy of the middle 80% of its filled states, over all its element's atoms, and its marks are the means around their 10% and 90% points. Its count includes its share of the bonds, so a formally empty shell has one too.", "In our tests against measurement (in arXiv:1505.05245 and arXiv:2007.11150), r²SCAN put the d states of Zn and Cd 1.6 to 3.2 eV too high.", "Energies are from the Fermi level, and states are counted down to −12 eV, or −17 for Ta 5d and Zn 3d. A shell may have gaps between its marks, so its centre is a mean and needn't be a level. Weight in a distant band can pull a mark far out, and the centre too.", "Densities of states are of both spins, and are converged to about 5%, except beside narrow peaks and in dips. Those at the Fermi level are averaged over about 0.1 eV, so beside a steep edge they take in its tail.", "The rest of the states lies in shells that aren't named, such as most elements' outer s, or in no orbital, as between the atoms. Most metals' empty p shells aren't projected on, so their neighbours' counts and shares take in part of that weight.", "These states are calculated without spin–orbit coupling, which would split Ir 5d and Ta 5d.", "The remaining notes are on the crystal's structure and ground state.", "r²SCAN puts the magnetic metals Cr, Fe and Co too low in energy beside many of their compounds, so one that has been made can seem unstable, most of all where that element is among its competing phases.", "r²SCAN can give a metal moments that are too large, or that the real one lacks, and can choose the wrong order."], "structure": {"cell": {"a": 4.326, "c": 6.177}, "sites": [["Ta", "2g", 0, 0.5, 0.2577], ["Mn", "1a", 0, 0, 0], ["Co", "1c", 0.5, 0.5, 0.5], ["Ir", "1b", 0.5, 0.5, 0], ["Ir", "1d", 0, 0, 0.5], ["Zn", "2g", 0, 0.5, 0.7458]], "relaxed_in": "r²SCAN", "starting_structure": "a calculated one from the Open Quantum Materials Database"}, "values": {"filled_shells": {"Ta 5d": {"electrons_per_atom": 4.2, "centre_eV": -3.22, "lower_mark_eV": -6.1, "upper_mark_eV": -0.9}, "Mn 3d": {"electrons_per_atom": 5.7, "centre_eV": -3.03, "lower_mark_eV": -4.8, "upper_mark_eV": -1.0}, "Co 3d": {"electrons_per_atom": 7.8, "centre_eV": -2.42, "lower_mark_eV": -4.3, "upper_mark_eV": -1.0}, "Ir 5d": {"electrons_per_atom": 8.1, "centre_eV": -3.62, "lower_mark_eV": -5.8, "upper_mark_eV": -1.8}, "Zn 3d": {"electrons_per_atom": 9.9, "centre_eV": -7.46, "lower_mark_eV": -7.7, "upper_mark_eV": -6.6}}, "states_at_the_fermi_level_per_eV_per_atom": 0.3, "mean_states_per_eV_per_atom_in_ranges_from_the_fermi_level": {"−1.5 to 0 eV": 0.61, "−0.3 to 0 eV": 0.29, "0 to 0.3 eV": 0.38, "0 to 1.5 eV": 0.5}, "shares_at_the_fermi_level_percent": {"Mn 3d": 29, "Ta 5d": 28, "Ir 5d": 17, "Co 3d": 6, "Zn 3d": 1, "the rest": 19}, "states_at_the_fermi_level_per_eV_per_atom_of_its_element": {"Ta 5d": 0.34, "Mn 3d": 0.7, "Co 3d": 0.14, "Ir 5d": 0.2, "Zn 3d": 0.008}}, "ground_state": {"method": "r²SCAN", "program": "our DFT code", "energy_above_hull_meV_per_atom": 27, "magnetic_order": "ferrimagnetic"}, "notes_on_the_results": {"notes": ["Within 1.5 eV of the Fermi level the density of states, per eV and atom and averaged over about 0.1 eV, is highest (1.04) at −1.25 eV. Within 1.5 eV of the Fermi level it is lowest (0.28) at +0.95 eV."]}, "run_times": {"this_property": ["Our DFT code, r²SCAN single point with density of states (8 atoms, 384 k-points, 2,475-point k-mesh for the density of states, spin-polarised): 45 s on 16 vCPUs (AMD EPYC)."]}}